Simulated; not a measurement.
{"formula": "CsSmTe2", "space_group": "R-3m", "property": "refractive index and optical absorption", "method": {"name": "r²SCAN+rVV10 by independent particles, moved to HSE06's gap, without excitons, local fields, phonons or spin–orbit coupling", "program": "our DFT code", "known_error": "We have no test with 4f electrons held in the core, and in our tests on 54 other crystals with direct gaps over 1.2 eV, it missed the refractive index measured below the gap by 3% on average."}, "notes": ["The 4f electrons of Sm are held in the core, so every transition from or to them is missing, and the real crystal can absorb light below these onsets.", "The onsets share the error of HSE06's gap. In our tests on six semiconductors with 4f electrons in the core, HSE06's gap was narrower than the measured one, mostly an edge of absorption, by 0.35 eV on average and by up to 0.6.", "Coordinates of k are in the reciprocal axes of the conventional cell.", "The remaining notes are on the crystal's structure and ground state.", "Sm is calculated as trivalent, with its 4f electrons held in the core, so their moment and levels are left out. Its PAW file is pslibrary's, regenerated with an added f projector that was set by agreement with VASP.", "Sm's empty 4f level may really lie below the conduction band, and narrow the gap.", "The gap in r²SCAN+rVV10 is typically 20 to 30% too narrow, by our tests.", "With spin–orbit coupling a gap in r²SCAN+rVV10 is usually too narrow, so it needn't be nearer the real one than the gap without.", "The ground state's values with spin–orbit coupling are our DFT code's without it, plus the changes that VASP finds in r²SCAN, since our DFT code can't add it with our PAW files that hold 4f electrons in the core."], "caution": "Some of these results are doubtful; see the notes after them.", "values": {"refractive_index_at_long_wavelengths": 2.48, "electronic_permittivity": 6.13, "refractive_index_at_589_nm": 2.79, "refractive_index_at_589_nm_by_polarisation": {"across c": 2.86, "along c": 2.62}, "birefringence_at_long_wavelengths": 0.125, "birefringence_at_589_nm": 0.24, "abbe_number": null, "onset_of_direct_absorption_at_1_per_μm_eV": 2.7, "onset_above_band_gap_eV": 0.83, "onset_of_direct_absorption_at_10_per_μm_eV": 2.78, "direct_absorption_at_589_nm_per_μm": 0, "efficiency_of_an_ideal_solar_cell_0.5_μm_thick_by_direct_absorption_percent": 5.6}, "structure": {"cell": {"a": 4.57, "c": 26.618}, "sites": [["Cs", "3a", 0, 0, 0], ["Sm", "3b", 0, 0, 0.5], ["Te", "6c", 0, 0, 0.2316]], "relaxed_in": "r²SCAN+rVV10", "starting_structure": "a calculated one from the Alexandria database"}, "ground_state": {"method": "r²SCAN+rVV10", "program": "our DFT code", "energy_above_hull_meV_per_atom": 0, "magnetic_order_without_4f_moments": "none"}, "notes_on_the_results": {"notes": ["Every transition is moved up by 0.45 eV, which makes the least direct gap 2.70 eV, as in HSE06. The band gap in HSE06 is 1.86 eV, and without phonons nothing is absorbed between the two.", "The transition across r²SCAN+rVV10's least direct gap, at the zone-boundary point k = (0, 0.5, 1), is allowed: its Kane energy 2|p|²/m is 1.92 eV, as a mean over polarisations (2.9 across c and 0.00 along c). Another strong transition lies only 0.09 eV higher, and isn't counted.", "The polarisations' onsets lie close together: their spread, from where one reaches 1 per μm to where all do, is 0.04 eV.", "Up to 10 eV, the mean ε₂, smoothed by 0.1 eV, has peaks of 10 at 3.2 eV, 9.1 at 5.2 eV and 8.4 at 5.9 eV.", "The mean index rises by 0.4312 from 656 to 486 nm, for an Abbe number of 4.1, which doesn't count, since the crystal absorbs at or near those wavelengths.", "Sunlight (AM1.5G) offers 17.9 mA/cm² above the band gap of 1.86 eV, of which a film 500 nm thick on a mirror, with no reflection at its front, absorbs 4.0 by direct transitions. With only the radiative loss of a perfect absorber with that gap, a film's efficiency would be 5.6%. With so indirect a gap a real film also absorbs with a phonon's help, as silicon does, and could be far more efficient.", "Spin–orbit coupling, which is left out, narrows the least direct gap by an estimated 0.25 eV, and may move the onsets by as much. A solar cell's efficiency could be far from this one.", "The remaining notes are on the crystal's structure and ground state.", "The ground state's band edges weren't searched for again with spin–orbit coupling, so its gap with that may be too wide."]}, "run_times": {"this_property": ["Our DFT code, HSE06 single point with band energies (4 atoms, 100 k-points, bands at 2 k-points): 38 s on 16 vCPUs (Intel Xeon).", "Our DFT code, r²SCAN+rVV10 single point with independent-particle optics (4 atoms, 108 k-points, 59 bands, k·p interpolation between the k-points): 39 s on 4 vCPUs (Intel Xeon).", "Our DFT code, r²SCAN+rVV10 single point with independent-particle optics (4 atoms, 108 k-points, 1 k-point for the optics, 15 empty bands): 22 s on 4 vCPUs (Intel Xeon).", "Together these used 14 vCPU-minutes."]}}